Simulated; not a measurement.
{"formula": "BaAu2GeSe4", "space_group": "I222", "property": "large polarons", "method": {"name": "r²SCAN+rVV10, by Fröhlich's model and Feynman's solution of it, from the band masses, the Born charges and the vibrations at Γ, with the response to a field in r²SCAN", "program": "dft", "known_error": "In our tests on six simple semiconductors and halides, the electrons' coupling lay within 20% of the value that follows from measurements in five (listed by Devreese, arXiv:cond-mat/0004497) and was half of it in CuCl (whose measured phonon we took from memory), and holes, edges of d or f bands and compounds of Pb, Bi or Po weren't tested."}, "notes": ["Spin–orbit coupling is left out. Where an edge is made of the levels of Au or Se, other than s levels, it can change that carrier's mass severalfold, and the other values change with the mass.", "Masses are in electron masses, at the polar phonons' energy from each band edge, and α is the Fröhlich coupling. The model leaves out short-range forces, which can trap a carrier whatever its α.", "Here k is in the reciprocal vectors of the cell that is given."], "caution": "Some of these results are doubtful; see the notes after them.", "structure": {"cell": {"a": 6.685, "b": 7.936, "c": 8.295}, "sites": [["Ba", "2a", 0, 0, 0], ["Au", "4j", 0, 0.5, 0.1761], ["Ge", "2c", 0, 0, 0.5], ["Se", "8k", 0.2, 0.1769, 0.6668]], "relaxed_in": "r²SCAN+rVV10", "starting_structure": "a calculated one, made by putting other elements into a structure from the Materials Project or the Crystallography Open Database and relaxing it with the learned potential PET-OMat"}, "values": {"electron_frohlich_coupling": null, "electron_polaron_binding_meV": null, "electron_polaron_mass_m_e": null, "hole_frohlich_coupling": null, "hole_polaron_binding_meV": null, "hole_polaron_mass_m_e": null, "mean_longitudinal_polar_phonon_meV": null}, "ground_state": {"method": "r²SCAN+rVV10", "program": "dft", "energy_above_hull_meV_per_atom": 12, "magnetic_order": "none"}, "notes_on_the_results": {"notes": ["A polar vibration is so soft that the coupling depends on small errors in the forces. The lowest polar one lies at 28 cm⁻¹, and its kinetic energy is 46% Ba, 27% Se and 26% Au. Adding (2.5 meV)² to the square of each vibration's energy changes the coupling by more than our limit of 8%.", "ε∞ is 7.39 and ε₀ is 13.0, and 1/ε∞ − 1/ε₀, as a mean over directions, is 0.0578. The longitudinal polar modes that screen most lie between 4 and 34 meV. One mean stands for them only roughly. Of all this, only ε∞ counts as a value.", "Electrons, at the zone-boundary point k = (0, 0, 1): the conductivity mass is 0.44, and α uses ⟨√m⟩² = 0.45. Summed over the polar modes, α is 1.51, and with a mean phonon of 11 meV the length √(ħ/2mω) is 28.4 Å. The polaron is bound by 16.3 meV, and its mass is 0.58. Another valley at Γ, 0.13 eV further from the gap, is left out. None of these numbers for the electrons counts as a value, since they rest on that soft vibration.", "Holes, at the zone-boundary point k = (0, 0, 1): the conductivity mass is 0.43, and α uses ⟨√m⟩² = 0.51. Summed over the polar modes, α is 1.57, and with a mean phonon of 11 meV the length √(ħ/2mω) is 26.4 Å. The polaron is bound by 17.1 meV, and its mass is 0.63. With the band's anisotropy, the coupling is taken to add to the polaron's mass as α = 1.98 would in a round band. By direction and band, the masses run from about 0.25 to 2.0 or more, so one mass stands for them only roughly. None of these numbers for the holes counts as a value, since they rest on that soft vibration.", "With so narrow a calculated gap, ε∞ and a light band's mass can be far off, and the polarons' values with them.", "The remaining notes are on the crystal's structure and ground state.", "At its size, the gap in r²SCAN+rVV10 is typically 20 to 40% too narrow, by our tests, and can be under half the real one."]}, "run_times": {"this_property": ["r²SCAN+rVV10 finite-difference Γ-point phonons with their ground state, 2 runs (8 atoms): 92 s (192 k-points) and 4.5 min (9×9×9 k-mesh) on 16 vCPUs (AMD EPYC).", "r²SCAN DFPT permittivity and Born charges with their ground state (8 atoms, 192 k-points, 8×8×8 k-mesh for the density and further k-points of its own for the field's response): 3.2 min on 4 vCPUs (Intel Xeon 6975P-C).", "r²SCAN+rVV10 single point with band energies, 4 runs (8 atoms, 108 k-points): from 16 s (bands at 4 k-points) to 29 s (bands at 56 k-points) on 4 vCPUs (AMD EPYC), summing to 77 s.", "Together these used 1.9 vCPU-hours."]}}